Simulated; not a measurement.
{"formula": "Li3Ni2H7", "space_group": "I4/mmm", "property": "magnetic ground state among collinear orders", "method": {"name": "r²SCAN", "program": "dft", "known_error": "On metals of V to Ni other than oxides and halides in our tests, it told rightly whether a magnet has a net moment or is an antiferromagnet in 82 of 96, made strong magnets' net moments 14% too large on average, and gave moments to 13 of 22 that have no magnetic order. Its competing phases and elements may have used any of our builds. Put on one zero, their energies agreed within 0.13 meV per atom in nine of ten, but about one magnetic run in fifty ended in another state."}, "notes": ["The moments are spins alone, and a site's is that within a sphere whose radius is about 0.4 of its atom's shortest bond.", "Plain r²SCAN's moments in the antiferromagnetic metals that we tested were about right where the measured ones are large, but 1 to 2 μB too high where those are about 2 μB or less. Plain r²SCAN also gives moments, small or large, to many metals that have no magnetic order."], "caution": "Some of these results are doubtful; see the notes after them.", "values": {"magnetic_order": "antiferromagnetic", "kind_of_order_is_decided_in_this_method": true, "net_moment_μB_per_formula_unit": 0.0, "site_moments_μB": {"Ni": [0.59, -0.59]}, "list_of_orders": [{"order": "the ground state's order (spins opposed in all of the Ni–Ni pairs at 3.23 Å)", "energy_meV_per_magnetic_atom": -22}, {"order": "no moments", "energy_meV_per_magnetic_atom": 0}]}, "structure": {"cell": {"a": 3.245, "c": 16.255}, "sites": [["Li", "2a", 0, 0, 0], ["Li", "4e", 0, 0, 0.182], ["Ni", "4e", 0, 0, 0.4002], ["H", "2b", 0, 0, 0.5], ["H", "4e", 0, 0, 0.3022], ["H", "8g", 0, 0.5, 0.0969]], "relaxed_in": "r²SCAN", "starting_structure": "a calculated one from the Alexandria database"}, "ground_state": {"method": "r²SCAN", "program": "dft", "energy_above_hull_meV_per_atom": 0}, "notes_on_the_results": {"notes": ["By their coarse meshes of k-points, the list's energies can be several meV off.", "Spins are opposed in all of the Ni–Ni pairs at 3.25 Å and in none at 4.59 Å.", "This is the lowest state found from ten collinear starts. The list's distances and energies, per Ni, are from rougher runs with fewer k-points, on the structure relaxed from parallel spins. With the two compared states relaxed and with the full k-points, this state lies 24 meV per Ni below the state without moments.", "The ground state's bands, in r²SCAN, touch or overlap only slightly, and that functional can close a real gap."]}}